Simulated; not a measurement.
{"formula": "LaCuOS", "space_group": "P4/nmm", "property": "relaxed structure and ground state", "method": {"name": "r²SCANh", "program": "dft", "in_general": "The crystal is relaxed with density functional theory in a plane-wave PAW code, using r²SCANh, a hybrid of r²SCAN with a tenth of exact exchange, with spin. DFT starts from a learned potential's guess (PET-MAD or PET-OMat) where that lies near the starting structure, and from the starting structure too where the guess goes far. A few collinear magnetic orders are tried wherever a moment survives, and the relaxation keeps the starting symmetry unless such an order lowers it. All this is at 0 K, for perfectly ordered crystals, without zero-point energy, spin–orbit coupling, a Hubbard U or long-range dispersion forces. Here r²SCAN relaxes each crystal first and searches its magnetic orders. r²SCANh then relaxes it again on a coarser k-mesh, and its energy is corrected to the usual mesh by the change that r²SCAN shows between the two. That leaves an error of about 2 meV per atom in an insulator, and up to 20 in a metal. Where both functionals give a crystal no moments and a gap of over 0.15 eV, and r²SCAN shows that the coarser mesh displaces its structure, that is corrected in the same way."}, "values": {"volume_Å3_per_atom": 16.9, "density_g_per_cm3": 6.15, "formation_energy_eV_per_atom": -2.325, "band_gap_eV": 2.73, "least_direct_gap_eV": 2.73, "magnetic_order": "none"}, "structure": {"origin_choice": 2, "cell": {"a": 3.98, "c": 8.535}, "sites": [["La", "2c", 0.25, 0.25, 0.3521], ["Cu", "2a", 0.75, 0.25, 0], ["O", "2b", 0.75, 0.25, 0.5], ["S", "2c", 0.25, 0.25, 0.8406]], "relaxed_in": "r²SCANh", "starting_structure": "a measured one from the Crystallography Open Database", "before_relaxation": {"space_group": "P4/nmm", "origin_choice": 2, "cell": {"a": 3.996, "c": 8.517}, "sites": [["La", "2c", 0.25, 0.25, 0.3522], ["Cu", "2a", 0.75, 0.25, 0], ["O", "2b", 0.75, 0.25, 0.5], ["S", "2c", 0.25, 0.25, 0.839]]}}, "measured": ["Measured at an unlisted temperature: a = 3.996 Å and c = 8.517 Å (Ueda and Hosono, Thin Solid Films 411, 115, 2002; COD 1532334). The relaxed volume is 0.6% smaller. In the measured cell, the relaxed fractional coordinates put every atom within 0.02 Å of its measured place."], "notes_on_the_results": {"notes": ["Relaxed LaCuOS: space group P4/nmm, 8 atoms in the primitive cell, 16.90 Å³ per atom, 6.15 g/cm³", "Neighbours: La has 4 O at 2.36 Å and 4 S at 3.26 Å. Cu has 4 S at 2.41 Å and 4 Cu at 2.81 Å [CuS₄ tetrahedron]. O has 4 La at 2.36 Å. S has 4 Cu at 2.41 Å and 4 La at 3.26 Å. The shortest La–Cu distance is 3.60 Å and La–La 3.78 Å.", "Formation energy: −2.325 eV per atom, from double hcp La (space group P6_3/mmc), fcc Cu (space group Fm-3m), O₂ molecules and orthorhombic S₈ (space group Fddd).", "Magnetism: no moments.", "r²SCAN had relaxed the crystal to 16.90 Å³ per atom.", "Band gap (r²SCANh): 2.73 eV, direct, at Γ. On this structure r²SCAN's gap is 1.96 eV, and direct."]}, "run_times": {"this_calculation": ["r²SCAN single point, 4 runs (8 atoms): from 6 s (75 k-points) to 9 s (294 k-points) on 4 vCPUs (Intel Xeon), summing to 30 s.", "r²SCAN relaxation (8 atoms, 64 k-points, 5 steps): 8 s on 4 vCPUs (Intel Xeon).", "r²SCANh relaxation (8 atoms, 75 k-points, 4 steps): 19 s on 16 vCPUs (AMD EPYC).", "r²SCAN single point with band energies, 2 runs (8 atoms, 64 k-points): 6 s (bands at 3 k-points) and 12 s (bands at 63 k-points) on 4 vCPUs (Intel Xeon).", "r²SCANh single point (8 atoms, 64 k-points): 12 s on 16 vCPUs (AMD EPYC).", "Together these used 12 vCPU-minutes."]}}